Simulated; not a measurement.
{"formula": "ZnSnF6", "space_group": "R-3", "property": "point defect", "of": {"defect": "Nb on Sn's site"}, "method": {"name": "r²SCAN supercell at one k-point, searched from several starting structures in PBEsol, corrected for its size, and set against HSE06's band edges", "program": "VASP 6.6.1, with our DFT code for the band edges and the permittivity, and pydefect 0.10.1 for the correction", "known_error": "Twenty donors' levels were 0.15 eV from measured ones on average, but the seven deeper than 0.1 eV were 0.4 off and the worst 1.4; formation energies were 0.5 eV off for Schottky and Frenkel pairs, nearly all in halides, and a like calculation of neutral oxygen vacancies was 0.8 eV off."}, "notes": ["Charges from +1 to −1 were calculated, in a supercell of 64 atoms whose images lie 10.3 Å apart. There, at one mean-value k-point, away from Γ, VASP relaxed nine defect structures with PBEsol, and then, with r²SCAN, the best at each charge that the defect held. A relaxation stops, often at its first step in the second functional, once it is predicted to gain under 4 meV more in the first or 8 meV in the second, and that gain is counted. One that runs out of steps may have up to 50 meV left. The size correction (after Kumagai and Oba) uses a static permittivity of 5.7 to 6.4 by axis.", "Only the nearest neighbours are listed, so longer bonds may be left out.", "The remaining notes are on the crystal's structure and ground state.", "The gap of a halide in r²SCAN is typically 25 to 35% too narrow, by our tests."], "caution": "Some of these results are doubtful; see the notes after them.", "structure": {"cell": {"a": 5.137, "c": 13.936}, "sites": [["Zn", "3a", 0, 0, 0], ["Sn", "3b", 0, 0, 0.5], ["F", "18f", 0.0037, 0.373, 0.2488]], "relaxed_in": "r²SCAN", "starting_structure": "a calculated one from the Materials Project"}, "values": {"stable_charges": null, "transition_levels": null}, "ground_state": {"method": "r²SCAN", "program": "our DFT code", "energy_above_hull_meV_per_atom": 0, "magnetic_order": "none"}, "notes_on_the_results": {"notes": ["The band edges are HSE06's, by our DFT code, 6.4 eV apart. Aligned by the mean electrostatic potential, HSE06's valence-band top lies 1.34 eV below r²SCAN's, and its conduction-band bottom 0.41 eV above r²SCAN's, whose gap is 4.61 eV with the supercell's settings. These values leave out spin–orbit coupling, which hardly changes the ground state's gap. Unless it is said below, a deep level stays put while those edges move, so its depth changes by that edge's shift.", "The defect's levels aren't settled, since at a charge of 0 and −1 a run didn't finish or didn't settle.", "The study goes on without counting those runs of the defect, so none of the numbers below is settled. That leaves no calculated state at a charge of −1, though one there may be stable. It may lie far lower, so any formation energy below may be far too high, and any charge beyond those that were calculated is a guess. As the Fermi level rises through the gap, the defect's charge goes from +1 to 0. (+1/0) lies 5.05 eV above the valence-band top and 1.31 eV below the conduction-band bottom. A missing state could only deepen the donor level.", "At a charge of +1, it has 6 F at 1.94 Å, where Sn had 6 F at 1.97 Å. At a charge of 0, with one unpaired electron and 92% of the atoms' spin on one Nb, it has 6 F at 1.98 to 2.02 Å, where Sn had 6 F at 1.97 Å.", "Formation energy, not settled: −0.61 eV with the Fermi level in mid-gap (−3.79 eV at the valence-band top and 1.26 eV at the conduction-band bottom), under the conditions of growth that favour the defect most, with chemical potentials, counted from the elements at 0 K, of −4.09 eV for Nb and −0.83 eV for Sn, in equilibrium with solid ZnF₂ from the Materials Project, solid Sn₃F₈ from the Materials Project and solid ZnNb₂F₁₂ (structure by analogy). Where the energy is below zero, the defect would form until it had moved the Fermi level.", "At a charge of 0 the defect can capture a hole from the valence-band top, which frees 5.05 eV. Its luminescence isn't settled, since its levels aren't, so these numbers are only for information. The atoms then move, by 2.1 amu^½ Å in mass-weighted distance, and give 1.38 eV to phonons, so the emission peaks at 3.67 eV. Of that relaxation, 0.60 eV is the correction for the cell's size, mostly for the ions' polarisation beyond it. The motion and its forces are only those within the cell. By the forces that set off that motion, the phonons' mean energy is 67 meV, and so the Huang–Rhys factor is 21. That makes the band 0.72 eV wide at half its height in the cold, and 0.77 eV at 300 K. The two states' parabolas cross 2.4 eV up, which is the classical barrier to capture without light. Any error in HSE06's gap passes into these energies.", "At a charge of 0 and −1 at least one starting structure didn't settle, or rearranged the whole cell, and is left out. Where Nb has a partly filled d or f shell, its levels are less sure, since r²SCAN misplaces such a shell. At a charge of −1 the extra electrons spread widely from each of the search's usual starting structures that settled in PBEsol, whose conduction band lies too low. So three distorted starting structures were relaxed again at a k-point where that band lies 0.62 eV higher. None gave a settled structure with those electrons localised in the gap. A DX centre isn't ruled out."]}, "run_times": {"this_property": ["Our DFT code, r²SCAN single point (8 atoms, 98 k-points): 6 s on 4 vCPUs (AMD EPYC).", "Our DFT code, HSE06 single point (8 atoms, 4×4×4 k-mesh): 11 s on 16 vCPUs (AMD EPYC).", "Our DFT code, r²SCAN single point with band energies (8 atoms, 6×6×6 k-mesh, bands at 4 k-points): 7 s on 4 vCPUs (AMD EPYC).", "Our DFT code, r²SCAN DFPT Γ-point phonons, permittivity and Born charges with their ground state (8 atoms, 98 k-points, further k-points of its own for the field's response): 11 s on 16 vCPUs (AMD EPYC).", "pydefect, finite-size charge corrections, 9 runs: 2 to 3 s each on 4 vCPUs (Intel Xeon), summing to 21 s.", "Its runs, timed or not, include those on the perfect crystal, and any on an element, but not those behind its hull of competing phases."]}}